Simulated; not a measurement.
{"formula": "Ti2RhGa", "space_group": "F-43m", "property": "plasma frequency and Fermi velocity", "method": {"name": "r²SCAN", "program": "The DFT code and BoltzTraP2 26.3.1", "known_error": "In our tests on 28 metals, its plasma frequencies missed the measured ones by 13% in the median and were mostly too high, most of all in the magnets Fe and FeSn, at 1.7 and 2.6 times the measured."}, "notes": ["BoltzTraP2 interpolated the bands from 120 irreducible k-points. The sums over the Fermi surface are at 300 K, without spin–orbit coupling. The plasma frequency is Drude's, unscreened. All electrons are taken to have one mean free path λ, which isn't calculated. Correlations that make electrons heavier are left out.", "These are the figures of the magnetic order that is given, and can change much with that order.", "The remaining notes are on the crystal's structure and ground state.", "r²SCAN can give a metal moments that are too large, or that the real one lacks, and can choose the wrong order."], "structure": {"cell": {"a": 6.21}, "sites": [["Ti", "4a", 0, 0, 0], ["Ti", "4c", 0.25, 0.25, 0.25], ["Rh", "4b", 0.5, 0.5, 0.5], ["Ga", "4d", 0.75, 0.75, 0.75]], "relaxed_in": "r²SCAN", "starting_structure": "a calculated one from the Open Quantum Materials Database"}, "values": {"plasma_frequency_eV": 2.6, "rms_fermi_velocity_1e5_m_per_s": 2.57, "resistivity_times_mean_free_path_1e-16_ohm_m2": 21.1, "spin_polarisation_of_current_percent": 85}, "ground_state": {"method": "r²SCAN", "program": "dft", "energy_above_hull_meV_per_atom": 54, "magnetic_order": "ferromagnetic"}, "notes_on_the_results": {"notes": ["The mean plasma frequency is 2.50 eV for the majority spin and 0.71 eV for the minority spin, which add in squares. In these sums the two spins have 0.52 and 0.07 states per eV and atom, with root-mean-square velocities of 2.62 and 2.10 × 10⁵ m/s. With one relaxation time, the current's spin polarisation is 85%, in favour of the majority spin."]}, "run_times": {"this_property": ["r²SCAN single point with band energies, 3 runs (4 atoms, 15×15×15 k-mesh, spin-polarised): from 40 s (bands at 56 k-points) to 69 s (bands at 320 k-points) on 4 vCPUs (Intel Xeon), summing to 2.6 min.", "BoltzTraP2, band interpolation and Boltzmann transport, 2 runs (4 atoms, 6 bands): 5 s (56 irreducible k-points) and 6 s (120 irreducible k-points) on 4 vCPUs (AMD EPYC).", "Together these used 11 vCPU-minutes."]}}